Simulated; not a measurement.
{"formula": "ScNbSi2O8", "space_group": "I-4m2", "property": "lattice thermal conductivity", "of": {"temperature_K": 600}, "method": {"name": "the phonons' Boltzmann equation with three-phonon, four-phonon and isotope scattering, and wave-like tunnelling between branches, on forces from r²SCAN", "program": "The DFT code, phono3py 4.13 and FourPhonon 1.3, with our own scripts for the force constants", "known_error": "In our test of r²SCAN near 300 K on 44 crystals that are bonded in three dimensions, it lay typically 13% above single crystals' measured values and 50% above polycrystals', and one in ten was off by a factor of 2."}, "notes": ["The crystal is taken as perfectly ordered, and any mixing of its elements on one kind of site, as in a solid solution, would usually lower the conductivity, and greatly if their masses differ widely.", "The conductivity is a mean over directions, for the perfect lattice as it is at 0 K, whether or not that survives to this temperature.", "The force constants were fitted to the forces in 118 randomly displaced supercells, with Born charges found by perturbation theory with r²SCAN.", "The strongest bonds set the cubic forces' share, which says little of a loosely held atom.", "The carriers' medians are weighted by the heat that each mode carries, and that of the free path needn't be the product of the other two. These medians follow whichever modes still carry the heat, so more scattering can raise them.", "Branches are counted from the lowest at each wavevector.", "The phonons' mesh has 686 wavevectors, and a listed mode's share of the heat is that of all its equivalent wavevectors together. The modes nearest Γ also stand for the longer waves that the mesh misses, so their shares, and those of the lowest frequencies, depend on the mesh.", "Tunnelling between branches is in the conductivity, and is left out of the shares of the heat and of the medians.", "An element's sites are numbered in the order in which the structure lists them.", "Wavevectors q are in the reciprocal axes of the conventional cell.", "The remaining notes are on the crystal's structure and ground state.", "In a wide-gap oxide of Ti, V, Nb, Ta, Mo or W, the gap in r²SCAN is typically 0 to 15% below the measured edge of absorption, by our tests."], "values": {"conductivity_W_per_m_K": 7.7, "conductivity_by_axis_W_per_m_K": {"a": 7.3, "b": 7.3, "c": 8.5}, "isotopically_pure_conductivity_W_per_m_K": 7.7, "conductivity_in_100_nm_grains_W_per_m_K": 6.1, "conductivity_by_axis_within_one_100_nm_grain_W_per_m_K": {"a": 5.7, "b": 5.7, "c": 6.9}, "frequency_below_which_heat_is_carried_in_100_nm_grains_cm-1": {"50%": 135, "90%": 386}, "percent_of_heat_by_the_lowest_three_branches_in_100_nm_grains": 63, "lattice_thermal_diffusivity_mm2_per_s": 2.2, "isochoric_heat_capacity_MJ_per_m3_K": 3.49, "heat_carriers": {"median_free_path_nm": 16, "median_speed_km_per_s": 4.5, "median_lifetime_ps": 3.1, "percent_of_heat_capacity_that_carries_half_the_heat": 1.2}, "frequency_below_which_heat_is_carried_cm-1": {"50%": 118, "90%": 347}, "percent_of_heat_by_frequency_cm-1": {"0 to 50": 13, "50 to 100": 26, "100 to 150": 27, "150 to 200": 10, "200 to 250": 8, "250 to 300": 4, "300 to 350": 3, "350 to 400": 3, "400 to 450": 2, "450 to 500": 1, "over 500": 4}, "percent_of_heat_by_branch": {"1": 32, "2": 21, "3": 17, "4": 5, "5": 2, "6": 3, "7 to 36": 20}, "modes_that_carry_the_most_heat": [{"branch": 1, "at": "q = (1/7, 0, 0)", "equivalent_wavevectors": 4, "frequency_cm-1": 27, "speed_km_per_s": 3.6, "lifetime_ps": 78, "percent_of_heat": 5.0}, {"branch": 3, "at": "q = (1/7, 0, 1/7)", "equivalent_wavevectors": 8, "frequency_cm-1": 106, "speed_km_per_s": 9.4, "lifetime_ps": 4.8, "percent_of_heat": 3.8}, {"branch": 3, "at": "q = (1/7, 0, 0)", "equivalent_wavevectors": 4, "frequency_cm-1": 71, "speed_km_per_s": 9.4, "lifetime_ps": 7.1, "percent_of_heat": 3.1}, {"branch": 1, "at": "q = (1/7, 0, 1/7)", "equivalent_wavevectors": 8, "frequency_cm-1": 49, "speed_km_per_s": 4.6, "lifetime_ps": 14, "percent_of_heat": 2.6}, {"branch": 2, "at": "q = (1/7, 0, 0)", "equivalent_wavevectors": 4, "frequency_cm-1": 38, "speed_km_per_s": 5.2, "lifetime_ps": 20, "percent_of_heat": 2.6}, {"branch": 3, "at": "q = (1/7, 1/7, 1/7)", "equivalent_wavevectors": 8, "frequency_cm-1": 119, "speed_km_per_s": 8.8, "lifetime_ps": 3.7, "percent_of_heat": 2.2}, {"branch": 2, "at": "q = (1/7, 0, 1/7)", "equivalent_wavevectors": 8, "frequency_cm-1": 64, "speed_km_per_s": 5.7, "lifetime_ps": 7.5, "percent_of_heat": 2.2}, {"branch": 3, "at": "q = (0, 0, 1/7)", "equivalent_wavevectors": 2, "frequency_cm-1": 85, "speed_km_per_s": 10, "lifetime_ps": 6.8, "percent_of_heat": 2.0}], "heat_capacity_weighted_anharmonic_linewidth_percent_of_frequency": 2.2, "cubic_forces_at_classical_thermal_displacements_percent_of_harmonic": 17, "four_phonon_percent_of_heat_carrying_phonons_scattering": 8, "tunnelling_percent_of_conductivity": 10}, "structure": {"cell": {"a": 6.491, "c": 5.913}, "sites": [["Sc", "2a", 0, 0, 0], ["Nb", "2c", 0, 0.5, 0.25], ["Si", "2b", 0, 0, 0.5], ["Si", "2d", 0, 0.5, 0.75], ["O", "8i", 0.1924, 0, 0.6754], ["O", "8i", 0.3184, 0, 0.0621]], "relaxed_in": "r²SCAN", "starting_structure": "a calculated one from the Alexandria database"}, "ground_state": {"method": "r²SCAN", "program": "dft", "energy_above_hull_meV_per_atom": 44, "magnetic_order": "none"}, "notes_on_the_results": {"notes": ["The conductivity would be 9% higher without four-phonon scattering, and unchanged in the relaxation-time approximation.", "Our own correction for the longest sound waves, which phono3py's mesh samples poorly, gives 11% of the conductivity.", "The grains' walls are taken to scatter every phonon. The conductivity in grains includes 0.76 W/(m K) of tunnelling, which was calculated again with the walls' scattering added to the modes' widths. The values by axis within one grain include tunnelling.", "Tunnelling isn't calculated again for the mean values without four-phonon scattering and with one isotope of each element, but is held at 0.75 W/(m K).", "By the fitted force constants, the lowest optical mode at Γ is 137 cm⁻¹, moving the atoms mostly perpendicular to c, with 100% of its kinetic energy on O (53% on O2 and 47% on O1); and the lowest mode of the waves that double the cell, at the zone-boundary point q = (0, 0, 1), is 118 cm⁻¹, moving the atoms mostly perpendicular to c, with 40% of its kinetic energy on Nb, 27% on O (17% on O2), 17% on Sc and 17% on Si. A mode can be low because its atoms are heavy, so these shares needn't show which atom is held most loosely.", "A separate calculation of its harmonic spectrum, by frozen waves, found no imaginary mode at its own wavevectors."]}, "run_times": {"this_property": ["Drawing of randomly displaced supercells: 2 s on 4 vCPUs (AMD EPYC).", "r²SCAN single point, 48 runs: from 5 s (60 atoms, 9 k-points) to 12 s (48 atoms, 12 k-points) on 16 vCPUs (AMD EPYC), summing to 7.0 min.", "r²SCAN single point, 74 runs: from 10 s (36 atoms, 2×2×2 k-mesh) to 20 s (48 atoms, 9 k-points) on 4 vCPUs (AMD EPYC), summing to 19 min.", "r²SCAN DFPT permittivity and Born charges with their ground state (12 atoms, 72 k-points, further k-points of its own for the field's response): 18 s on 4 vCPUs (AMD EPYC).", "phono3py and FourPhonon, phonon Boltzmann transport with three-phonon scattering and randomly sampled four-phonon processes, after a fit of force constants to given forces (12 atoms, 686 three-phonon q-points): 2.8 min on 16 vCPUs (AMD EPYC).", "Together these used 3.9 vCPU-hours."]}}